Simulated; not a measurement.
{"subject": "Diffusion of one Sn adatom on Ti(0001)", "series": ["Adatoms on Ti(0001), in which the adatom changes", "Sn adatoms on metals' close-packed faces, in which the substrate's metal changes"], "substrate": "The cell has Ti₆₄ and one adatom, in 11.60 × 11.60 Å at 60°, and is 22.2 Å high. It was cut from the hcp crystal (a = 2.901 Å in PBEsol, and r²SCAN+rVV10's c/a of 1.580), with close-packed rows along x, and its lowest 32 atoms are held. In PBEsol the slab's moments of over 0.3 μB are all parallel. The clean slab was relaxed in each semilocal method, also from one random shake, which found nothing lower by over 0.02 eV. No other reconstruction was tried, whatever the real face does.", "method": {"PBEsol": "Plane-wave PAW in the DFT code, with a cutoff of 420 eV (the middle of a smooth one), 3 × 3 k-points centred on Γ, Gaussian smearing of 0.15 eV extrapolated to zero, and a dipole correction. Spin is collinear, with a free moment. Each site and saddle is converged to 0.03 eV/Å on DFT's own forces, and each saddle's DFT curvature along its path is negative or nearly zero, unless a doubt says otherwise. Forces had an SCF tolerance of 1e-6 eV an atom, which is looser than the default. Each energy had the default, and the program's search for lower electronic states. In a magnetic slab that search keeps the order of the slab's moments.", "r²SCAN+rVV10": "Converged in the same way at its own lattice constant (+0.9%), with a cutoff of 450 eV. PBEsol's points didn't give its barriers, so it had a search of its own, from those paths.", "RPBE": "Converged in the same way at its own lattice constant (+2.3%), with a cutoff of 420 eV. PBEsol's points didn't give its barriers, so it had a search of its own, from those paths.", "search": "The learned potential PET-MAD-S v1.6.0, corrected to this case's 23 PBEsol points, proposed the structures. From 6 unlike places it found 1 site and traced 2 paths between sites, and 6 exchanges with one surface atom, of which DFT followed the lowest if it came within about 0.6 eV of the hops. Every energy here is DFT's, but which sites a saddle joins, and the stability of each point in other directions, rest on that corrected potential. An exchange that DFT didn't follow can still end far below the adatom's lowest site.", "left_out": "The energies have no zero-point or thermal part, and no spin–orbit coupling. The cell is neutral, and the surface has no defects but those named."}, "known_errors": ["Against 87 measured barriers on flat faces, mostly of metals, r²SCAN+rVV10's median error is 26% (0.08 eV), more often too high than too low, which misses our mark of 20%. Between cases that share an adatom or a substrate and differ by over 0.1 eV, it has the right order in 169 of 186 pairs, with a mean error of 47% of the mean difference. The measurements have errors too, and those of different laboratories sometimes differ severalfold. On the 67 that all three have, the median errors are 25% in r²SCAN+rVV10, 26% in PBEsol and 19% in RPBE.", "Against 26 measured adsorption energies of metal atoms, nearly all on metals, r²SCAN+rVV10's median error is 26% (0.53 eV; always guessing the measured median gives 15%), and it binds too strongly in 21. That misses our mark of 10%.", "A harder search from other starts, begun on another potential, was made for 24 random cases of this sort. It changed none of 31 barriers by over 0.03 eV, and 2 more had a value in only one of the searches. Rearranged structures are only met by chance, and it met one over 0.1 eV below the usual search's lowest in 1 of those cases. In one its lowest site was 1.6 eV (20%) higher.", "In 15 random cases on flat metals, two more layers with a finer k-mesh and more vacuum changed barriers by a mean of 0.01 eV (2% of their mean size) and at most 0.03 eV, and adsorption energies by a mean of 0.04 eV (1% or less of their mean size) and at most 0.14 eV. In 1 case the larger cell gave no barrier. In one more the two cells' lowest sites were unlike structures, 2.8 eV apart.", "In 11 random cases on flat metals, a wider cell changed barriers by a mean of 0.01 eV (3% of their mean size) and at most 0.07 eV, and adsorption energies by a mean of 0.04 eV (1% of their mean size) and at most 0.11 eV. In one more the two cells' lowest sites were unlike structures, 1.1 eV apart."], "meanings": "An adsorption energy is from the clean slab and the free atom, and is negative where the atom binds. A barrier for hopping is the highest saddle on the lowest route that was found from the adatom's lowest site to a copy of it, less that site's energy. A structure counts as rearranged, and not as a site, if an atom of the slab has left its place, or if the adatom lies over 2 Å below where it would touch the slab from above (by covalent radii).", "doubts": ["Some of these results are doubtful; see the notes after them."], "energies_eV": {"barrier for hopping, in the easiest direction": {"PBEsol": 0.018, "r²SCAN+rVV10": 0.012, "RPBE": 0.032}, "adsorption energy": {"PBEsol": -4.555, "r²SCAN+rVV10": -4.326, "RPBE": -3.775}}, "agreement_between_methods": ["The barrier for hopping spans 0.020 eV among these 3 methods, or 97% of their mean size.", "The adsorption energy spans 0.780 eV among these 3 methods, or 18% of their mean size.", "They agree on the sign of each energy that more than one of them gives."], "rates_per_second": {"about": "At 25, 100, 250 and 400 °C, for crossing one copy of that saddle from the site that its barrier counts from, by transition-state theory with no tunnelling or recrossing. Every method takes PBEsol's prefactors, which treat the adatom alone, on a held slab, as a quantum harmonic oscillator. The prefactors haven't been checked against measurements, and an error of 0.1 eV in a barrier changes a rate 49-fold at 25 °C and 5.6-fold at 400 °C.", "hopping, in the easiest direction": {"prefactor": "1.8e12, 1.8e12, 1.8e12, 1.8e12 (from vibrations of 1.5, 1.6 and 3.8 THz at the site, and 1.2 and 4.0 THz across the saddle)", "note": "The barrier is under 3 kT from 25 °C in PBEsol, r²SCAN+rVV10 and RPBE. The motion is then no longer by separate hops, and the rate is only a scale.", "PBEsol": "9.0e11, 1.0e12, 1.2e12, 1.3e12", "r²SCAN+rVV10": "1.1e12, 1.2e12, 1.4e12, 1.5e12", "RPBE": "5.2e11, 6.7e11, 8.9e11, 1.0e12", "fastest_over_slowest": "2.2, 1.9, 1.6, 1.4"}}, "routes_in_PBEsol": {"barrier for hopping, in the easiest direction": "Routes of this height span the whole plane. On the corrected potential one of them has 2 moves, of 2.4 and 0.5 Å, and advances by (-2.9, 0.0) Å."}, "sites_and_saddles_in_PBEsol": {"lowest site": {"place": "0.3 Å from an hcp hollow (above an atom of the second layer)", "nearest_neighbours_A": "1 Ti at 2.72, 2 Ti at 2.85", "height_over_the_clean_slab's_outermost_atom_A": 2.18, "most_displaced_atom_of_the_slab": "Ti, by 0.20 Å", "adatom's_Hirshfeld_moment_muB_along_the_top_layer's": 0.01, "change_in_the_work_function_eV": 0.05, "atoms_around_the_adatom_A": "Sn 0.00 0.00 0.00; Ti 1.15 -0.65 -2.38; Ti -1.68 -0.63 -2.21; Ti -0.28 1.80 -2.20; Ti -0.26 -3.13 -2.06; Ti 2.60 1.82 -2.06"}, "saddle of the hop": {"energy_over_the_lowest_site_eV": 0.018, "place": "0.8 Å from a bridge", "nearest_neighbours_A": "1 Ti at 2.63, 1 Ti at 2.98, 1 Ti at 3.00", "height_over_the_clean_slab's_outermost_atom_A": 2.12, "most_displaced_atom_of_the_slab": "Ti, by 0.35 Å", "adatom's_Hirshfeld_moment_muB_along_the_top_layer's": 0.02, "change_in_the_work_function_eV": 0.03, "adatom's_rough_share_of_the_motion_along_the_path": 0.84, "atoms_around_the_adatom_A": "Sn 0.00 0.00 0.00; Ti 0.81 0.44 -2.47; Ti -2.09 0.43 -2.08; Ti -0.66 -2.06 -2.08; Ti -0.69 2.79 -2.00; Ti 2.10 -2.03 -1.99"}}, "in_the_other_searches": {"r²SCAN+rVV10": {"lowest site": {"place": "the site atop an atom", "nearest_neighbours_A": "1 Ti at 2.60", "size_of_the_adatom's_moment_muB": 0.04}, "saddle of the easiest hop": {"place": "an hcp hollow (above an atom of the second layer)", "nearest_neighbours_A": "1 Ti at 2.81, 1 Ti at 2.82, 1 Ti at 2.87", "size_of_the_adatom's_moment_muB": 0.16}}, "RPBE": {"lowest site": {"place": "0.2 Å from an hcp hollow (above an atom of the second layer)", "nearest_neighbours_A": "1 Ti at 2.82, 2 Ti at 2.91", "size_of_the_adatom's_moment_muB": 0.02}, "saddle of the easiest hop": {"place": "the site atop an atom", "nearest_neighbours_A": "1 Ti at 2.64", "size_of_the_adatom's_moment_muB": 0.05}}}, "clean_surface": {"work_function_eV": {"PBEsol": 4.47, "r²SCAN+rVV10": 4.04, "RPBE": 4.0}, "top_layer's_d_band_centre_from_the_Fermi_level_eV": {"PBEsol": {"Ti": 1.05}}, "largest_Hirshfeld_moment_of_an_atom_muB": {"PBEsol": 0.77, "r²SCAN+rVV10": 1.68, "RPBE": 1.19}}, "free_atom": {"moment_muB": {"PBEsol": 2.0, "r²SCAN+rVV10": 2.0, "RPBE": 2.0}, "has_fractional_occupations_in": ["PBEsol"]}, "notes_on_the_results": {"doubts": ["For the lowest site, saddle of the hop and clean slab, the program warned in PBEsol that it couldn't confirm the electronic state as the lowest."]}, "run_times": ["r²SCAN+rVV10 relaxation of a bulk metal in the DFT code (2 atoms): 12 s on 8 vCPUs (AMD EPYC).", "r²SCAN+rVV10 relaxation of a clean slab (64 atoms): 1,138 s on 16 vCPUs (AMD EPYC).", "PBEsol relaxation of a bulk metal in the DFT code (2 atoms): 9 s on 8 vCPUs (AMD EPYC).", "PBEsol relaxation of a clean slab, 2 runs (64 atoms): 132 to 874 s each on 16 vCPUs (AMD EPYC).", "search for sites and paths on the learned potential PET-MAD-S v1.6.0 (65 atoms): 392 s on 8 vCPUs (AMD EPYC).", "PBEsol single points that steer the search in the DFT code, 3 runs (65 atoms): 129 to 459 s each on 16 vCPUs (AMD EPYC, Intel Xeon).", "search for sites and paths on the learned potential PET-MAD-S v1.6.0, corrected to the DFT points so far, 9 runs (65 atoms): 74 to 540 s each on 8 vCPUs (AMD EPYC, Intel Xeon).", "PBEsol points that settle a minimum, and its search for lower states, in the DFT code, 2 runs (65 atoms): 1,200 to 1,993 s each on 16 vCPUs (AMD EPYC, Intel Xeon).", "PBEsol points that settle a saddle, and its search for lower states, in the DFT code, 4 runs (65 atoms): 1,484 to 4,415 s each on 16 vCPUs (AMD EPYC, Intel Xeon).", "PBEsol single point of a clean slab, with the search for lower states, in the DFT code (64 atoms): 888 s on 16 vCPUs (AMD EPYC).", "PBEsol states of a free atom in the DFT code (1 atoms): 70 s on 8 vCPUs (AMD EPYC).", "PBEsol single points for the adatom's vibrations in the DFT code, 2 runs (65 atoms): 434 to 838 s each on 16 vCPUs (Intel Xeon).", "r²SCAN+rVV10 single point of a clean slab, with the search for lower states, in the DFT code (64 atoms): 332 s on 16 vCPUs (AMD EPYC).", "r²SCAN+rVV10 states of a free atom in the DFT code (1 atoms): 148 s on 8 vCPUs (AMD EPYC).", "r²SCAN+rVV10 points that settle a minimum, and its search for lower states, in the DFT code, 2 runs (65 atoms): 279 to 2,688 s each on 16 vCPUs (AMD EPYC, Intel Xeon).", "r²SCAN+rVV10 points that settle a saddle, and its search for lower states, in the DFT code, 3 runs (65 atoms): 476 to 845 s each on 16 vCPUs (AMD EPYC, Intel Xeon).", "r²SCAN+rVV10 single points that steer the search in the DFT code (65 atoms): 158 s on 16 vCPUs (AMD EPYC 9755).", "RPBE relaxation of a bulk metal in the DFT code (2 atoms): 9 s on 8 vCPUs (AMD EPYC).", "RPBE relaxation of a clean slab, 2 runs (64 atoms): 93 to 278 s each on 16 vCPUs (AMD EPYC).", "RPBE single point of a clean slab, with the search for lower states, in the DFT code (64 atoms): 273 s on 16 vCPUs (AMD EPYC).", "RPBE states of a free atom in the DFT code (1 atoms): 39 s on 8 vCPUs (AMD EPYC).", "RPBE points that settle a minimum, and its search for lower states, in the DFT code, 2 runs (65 atoms): 221 to 533 s each on 16 vCPUs (AMD EPYC, Intel Xeon).", "RPBE points that settle a saddle, and its search for lower states, in the DFT code, 2 runs (65 atoms): 623 to 2,062 s each on 16 vCPUs (Intel Xeon).", "RPBE single points that steer the search in the DFT code (65 atoms): 294 s on 16 vCPUs (AMD EPYC 9755)."]}